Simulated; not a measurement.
{"formula": "LaPd6Bi", "space_group": "P4/mmm", "property": "surface energy and work function", "of": {"face": "(0 0 1)", "termination": "half a plane of PdBi, with 2 Pd at 2.00 Å beneath it as cut"}, "method": {"name": "r²SCAN on a slab", "program": "dft", "known_error": "In our r²SCAN tests, work functions were 0.2 eV too low on average and up to 0.7 (37 faces of 16 crystals), and five elements' mean surface energies within 21% of measurement; compounds' are untested."}, "notes": ["The surface stress is rough: in our test on one face of a metal, it went from 0.8 to 1.9 N/m with the mesh and the thickness.", "The cut leaves half of one plane on each side, and a face that ends in a whole plane can have very different values.", "The cut breaks 34.5 Pd–Bi (2.89 to 2.95 Å) and 23.0 Pd–Pd (2.89 Å) bonds per nm², for the two new faces together.", "The slab is bare and stoichiometric. A learned potential (PET-OMat) chose its cut and starting positions, from which r²SCAN relaxed it. A reconstruction may have been missed, and no other thickness was tried.", "The values leave out spin–orbit coupling."], "structure": {"cell": {"a": 4.169, "c": 8.236}, "sites": [["La", "1a", 0, 0, 0], ["Pd", "1c", 0.5, 0.5, 0], ["Pd", "1d", 0.5, 0.5, 0.5], ["Pd", "4i", 0, 0.5, 0.2574], ["Bi", "1b", 0, 0, 0.5]], "relaxed_in": "r²SCAN", "starting_structure": "a calculated one from the Alexandria database", "slab": {"atoms": 32, "thickness_A": 16.5, "surface_cell": {"a": 5.9, "b": 5.9, "gamma": 90.0}}}, "values": {"surface_energy_J_per_m2": 1.21, "work_function_eV": 4.24, "tensile_surface_stress_averaged_over_directions_N_per_m": 1.0, "outer_atoms_move_out_from_slab_middle_A": {"Bi": -0.33, "Pd": -0.35}}, "ground_state": {"method": "r²SCAN", "program": "dft", "energy_above_hull_meV_per_atom": 38, "magnetic_order": "none"}, "notes_on_the_results": {"notes": ["Another cut of this face gives 1.2 J/m², as the mean of its two sides."]}, "run_times": {"this_property": ["The learned potential PET-OMat, first guess at the structure, which DFT may not use (8 atoms): 9 s on 4 vCPUs (AMD EPYC).", "The learned potential PET-OMat, screening and relaxations of candidate slabs, 3 runs (at most 112 atoms): from 30 s (1 face) to 3.5 min (13 faces) on 16 vCPUs, summing to 4.5 min.", "r²SCAN relaxation in a fixed cell, 4 runs (cell with vacuum): from 23 s (16 atoms, 81 k-points, 5 steps) to 52 s (40 atoms, 28 k-points, 5 steps) on 16 vCPUs, summing to 2.3 min.", "r²SCAN single point, 4 runs: from 26 s (16 atoms, 800 k-points) to 1.7 min (40 atoms, 60 k-points, cell with vacuum) on 16 vCPUs, summing to 3.7 min.", "r²SCAN single point, 4 runs: from 14 s (8 atoms, 1,352 k-points) to 73 s (8 atoms, 1,680 k-points) on 4 vCPUs (AMD EPYC), summing to 2.4 min.", "Together these used 3.0 vCPU-hours.", "These runs were for 4 cuts of its faces together."]}}